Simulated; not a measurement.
{"property": "capture of carriers at a defect's level", "host": "monoclinic HfO₂", "formula": "HfO2", "space_group": "P2_1/c", "defect": "Sn on a site of Hf next to W on a site of Hf", "symbol": "Sn_Hf–W_Hf", "level": "(+1/0)", "series": ["Capture at the levels of Sn_Hf–W_Hf in monoclinic HfO₂", "Capture at the (+1/0) level of Sn_Hf in monoclinic HfO₂, alone and with a neighbouring defect", "Capture at the (+1/0) level of W_Hf in monoclinic HfO₂, alone and with a neighbouring defect"], "method": "Every value is calculated by DFT, and not measured, in our plane-wave PAW DFT code. Each is under its method's name: the screened hybrid HSE06; DD-r²SCAN, which is r²SCAN with a share of 1/ε∞ = 0.22 of unscreened exact exchange; the middle-range hybrid HISS; or plain r²SCAN, whose gap is too narrow. The cell has 144 sites, on r²SCAN's lattice, with one mean-value k-point and smooth cutoffs centred on 510 eV (HSE06 and HISS) and 540 eV (DD-r²SCAN and r²SCAN). Each charge's start came from a search of many sites, shapes and spins in r²SCAN and HSE06, on an earlier build. HSE06 relaxed those starts. To find two states that a downhill path joins, one charge's structure is then given the other charge and relaxed. Each method relaxed both states at those spins, and followed each along the line through the minima, with closed shells kept unpolarised. Lower electronic states were searched for at both minima's structures, and not at the other points. The points take a looser SCF tolerance than the default, which moved a test's energy by under 0.2 meV. Where the carrier leaves its orbital on the defect, the difference of the two curves is extended as a straight line. Levels have Kumagai and Oba's correction (Phys. Rev. B 89, 195205), and count from that method's own band edges. The ions beyond the cell are added, as a second vibration that a point charge displaces, to the relaxation energies, Huang–Rhys factors, light, barriers and cross-sections. Cross-sections follow Alkauskas, Yan and Van de Walle (Phys. Rev. B 90, 075202), on each method's anharmonic curves. All take HSE06's electron–phonon coupling with the bands within 26 meV of the edge, uncorrected for the cell's charge, and a point charge's Sommerfeld factor at HSE06's harmonic mean mass. That analysis is by our own code. There is no spin–orbit coupling, dispersion term, vibrational entropy or narrowing of the gap by vibrations.", "lab_check": {"result": "This kind missed most of the marks that were set before it was compared with measurements. Only its levels passed. The figures are HSE06's, mostly for Si, Ge and GaN, and no gate oxide or silicon nitride was checked.", "levels": "Passed in HSE06 and DD-r²SCAN, and missed in the other two. 55 of 57 were found, and missed by 0.13 eV on average (10% of the gap), and by up to 0.67. DD-r²SCAN's missed by 0.13, HISS's by 0.18 and r²SCAN's by 0.28. Differences within a host missed by 0.14 eV, which is 90% of their mean size, though those over 0.2 eV had the right sign in 93% of pairs. The only three in oxides (Ga₂O₃ and ZnO) were all about 0.4 eV too shallow (34 to 71% of their depth). HSE06's gaps of GaN and AlN are 8% too narrow, and the other hybrids' 5 to 16% too wide. Oxides' gaps may be further off.", "relaxation_energies": "Missed. 20 were too large by 0.17 eV on average (53% of the measured mean), as an offset and not a factor, and the other hybrids' were larger still. In GaN about 0.07 eV of that comes from how the measured ones are defined. Changes within a host were good to 28%, and those over 0.1 eV had the right sign in 96% of pairs. Ten phonon energies were 37% too low, largely as they leave out the ions beyond the cell.", "light": "Missed. All 16 energies were too low, by 0.45 eV on average (17%; DD-r²SCAN's missed by 12% and HISS's by 11%) and by up to 1.3 in ZnO, though changes over 0.2 eV within a host all had the right sign. Ten widths in GaN were within 11% on average, but their order was unreliable.", "cross_sections": "Missed badly. 30 of 44 got a value. The 16 that release under three times their relaxation energy were off by a median factor of 10, and by up to 10⁵. The other 14 were off by a median factor of about 6,000, and by up to 10¹⁰ or more, nearly all too low, as were all 7 at attractive centres.", "barriers": "Missed. The cross-sections' own had a value for only 11, which missed by 0.02 eV on average, or as much as their size. Of the 16 classical barriers on the curves, 8 were under 0.1 eV, and the rest were 0.12 to 2.3 eV. So a high barrier or a small cross-section here doesn't show that the real capture is slow."}, "known_error": "A random sample, of 69 levels of 25 defects, was repeated in HSE06 in a cell about twice as large, at one k-point. In gaps over 2 eV the levels moved by 0.3% of the gap on average, the relaxation energies by 1.5% of their mean and the barriers by 5% of theirs. In narrower gaps those were 1.3%, 7% and 27%, the last mostly in a few cases. Cross-sections typically moved under twofold, but at worst by over 10⁵ (in Ge). By the later, fuller set of those repeats, about one in nine distances between the minima, and one in seven Huang–Rhys factors, moved by 10% or more. Searching 26 crossings in all coordinates changed their barriers by about 20% of their mean, and lowered 5 by over 0.1 eV. In a small cell, VASP's HSE06 repeated 172 sums of the two relaxation energies to 0.3% of their mean in the wider gaps, and to 0.5% in the narrower. In one more it ended in another electronic state, and was 55% higher. A barrier that rests on an extended curve is rough. Searching 61 defects again, with three times the random moves, found a lower state at 7 of their 183 stable charges (4%).", "definitions": "Q is the mass-weighted distance along the straight line from the higher charge's minimum (x = 0) to the lower's (x = 1). A charge's relaxation energy is its energy at the other's structure above its own minimum. Its phonon energy is from the cell's curvature along Q about that minimum, and its Huang–Rhys factor counts the phonons in its relaxation. A barrier on the curves is the least classical energy at which the two states meet, with the carrier at its band's edge. Tunnelling or a crossing off the line can make a real activation energy far lower, and a repulsive centre's field adds to it. Marcus's is (released − λ)²/4λ, for the mean relaxation energy λ, where the two are within twofold. A capture is inverted if it releases more than the final charge's relaxation energy. Light's energies are vertical ones, between the level and that band's edge. They're given where they lie in the gap and both charges keep the carrier on the defect, and don't show that it glows. A width is at half height, for a Gaussian. It takes one vibration along the line for all those in the cell, and so is narrower than they would give wherever soft and stiff ones both take part. A cross-section is for direct capture by many phonons alone, into one final structure, and is the coefficient over √(3kT/m), with the density-of-states mass. It leaves out capture through excited or hydrogen-like states, other vibrations, Auger capture and light, so a real one can be far larger. The carrier is taken to be in its band, though many oxides trap holes by themselves. A host's atom between the sites, with an empty site beside it, has sometimes just swung aside by about 1 Å, with its bonds whole. A small v is a vacancy.", "notes_with_values_in_HSE06_unless_they_name_another_method": ["In this host HSE06 traps a hole with no defect, about 0.11 eV from its band's edge. So a defect binds one only by as much as its level is deeper than that."], "band_gap_eV": {"HSE06": 5.72, "DD-r²SCAN": 6.58, "HISS": 6.58, "r²SCAN": 4.59}, "level_above_valence_band_eV": {"HSE06": 3.53, "DD-r²SCAN": 3.84, "HISS": 3.97, "r²SCAN": 2.83}, "distance_between_the_minima_u½Å": {"HSE06": 1.96, "DD-r²SCAN": 1.99, "HISS": 1.95, "r²SCAN": 1.87}, "longest_move_of_an_atom_Å": {"HSE06": 0.15, "DD-r²SCAN": 0.16, "HISS": 0.16, "r²SCAN": 0.14}, "part_of_each_relaxation_energy_from_ions_beyond_the_cell_eV": 0.28, "states": [{"charge": 1, "net_spin_μB": 1, "structure_in_HSE06": "One Sn lies on a 7-fold site of Hf, with 7 O at 2.01 to 2.55 Å. One W lies on a 7-fold site of Hf, with 7 O at 1.92 to 2.20 Å. Those two atoms are 3.65 Å apart.", "relaxation_energy_eV": {"HSE06": 0.96, "DD-r²SCAN": 1.0, "HISS": 1.04, "r²SCAN": 0.87}, "phonon_energy_meV": {"HSE06": 40, "DD-r²SCAN": 40, "HISS": 43, "r²SCAN": 39}, "Huang_Rhys_factor": {"HSE06": 20.0, "DD-r²SCAN": 21.0, "HISS": 21.0, "r²SCAN": 19.0}}, {"charge": 0, "net_spin_μB": 2, "structure_in_HSE06": "One Sn lies on a 7-fold site of Hf, with 7 O at 2.03 to 2.36 Å. One W lies on a 7-fold site of Hf, with 7 O at 2.02 to 2.18 Å. Those two atoms are 3.59 Å apart.", "relaxation_energy_eV": {"HSE06": 0.99, "DD-r²SCAN": 1.04, "HISS": 1.08, "r²SCAN": 0.89}, "phonon_energy_meV": {"HSE06": 39, "DD-r²SCAN": 40, "HISS": 41, "r²SCAN": 38}, "Huang_Rhys_factor": {"HSE06": 21.0, "DD-r²SCAN": 23.0, "HISS": 23.0, "r²SCAN": 19.0}}], "electron_capture": {"reaction": "Sn_Hf–W_Hf(+1) + e⁻ → Sn_Hf–W_Hf(0)", "centre": "attractive", "energy_released_eV": {"HSE06": 2.19, "DD-r²SCAN": 2.74, "HISS": 2.6, "r²SCAN": 1.75}, "barrier_rests_on_an_extended_curve_in": "HSE06", "Marcus's_barrier_eV": {"HSE06": 0.38, "DD-r²SCAN": 0.73, "HISS": 0.56, "r²SCAN": 0.22}, "emitted_light_eV": {"HSE06": 1.2, "DD-r²SCAN": 1.7, "HISS": 1.52, "r²SCAN": 0.87}, "its_width_at_0_K_eV": {"HSE06": 0.53, "DD-r²SCAN": 0.55, "HISS": 0.56, "r²SCAN": 0.5}, "absorbed_light_that_frees_the_carrier_eV": {"HSE06": 3.14, "DD-r²SCAN": 3.74, "HISS": 3.65, "r²SCAN": 2.62}, "doubts_on_the_cross_section": "An attractive centre often captures much faster through its hydrogen-like states.", "direct_multiphonon_cross_section_at_300_K_cm²": {"HSE06": 5.1e-18, "DD-r²SCAN": 7.9e-21, "HISS": 1.8e-19, "r²SCAN": 1.2e-16}, "its_range_among_the_hybrids_in_decades": 2.8, "in_HSE06": {"coupling_eV_per_u½Å": 0.013, "coupling_taken_at": "Sn_Hf–W_Hf(0)", "Sommerfeld_factor_at_300_K": 10.0, "coefficient_at_300_K_cm³_per_s": 4.8e-11, "cross_section_cm²": {"150 K": 2.8e-18, "450 K": 1.4e-17}, "its_activation_energy_near_300_K_eV": 0.05}}, "hole_capture": {"reaction": "Sn_Hf–W_Hf(0) + h⁺ → Sn_Hf–W_Hf(+1)", "centre": "neutral", "energy_released_eV": {"HSE06": 3.53, "DD-r²SCAN": 3.84, "HISS": 3.97, "r²SCAN": 2.83}, "barrier_rests_on_an_extended_curve_in": "HSE06, DD-r²SCAN, HISS and r²SCAN", "Marcus's_barrier_eV": {"HSE06": 1.69, "DD-r²SCAN": 1.95, "HISS": 1.99, "r²SCAN": 1.09}, "emitted_light_eV": {"HSE06": 2.58, "DD-r²SCAN": 2.84, "HISS": 2.93, "r²SCAN": 1.96}, "its_width_at_0_K_eV": {"HSE06": 0.51, "DD-r²SCAN": 0.52, "HISS": 0.54, "r²SCAN": 0.49}, "absorbed_light_that_frees_the_carrier_eV": {"HSE06": 4.52, "DD-r²SCAN": 4.88, "HISS": 5.05, "r²SCAN": 3.72}, "doubts_on_the_cross_section": "In HSE06 the capture releases over three times its relaxation energy, where one vibration gives far too little, and other routes usually take over.", "direct_multiphonon_cross_section_at_300_K_cm²": {"HSE06": "under 1e-24", "DD-r²SCAN": "under 1e-24", "HISS": "under 1e-24", "r²SCAN": 1.1e-24}, "in_HSE06": {"coupling_eV_per_u½Å": 0.019, "coupling_taken_at": "Sn_Hf–W_Hf(+1)", "Sommerfeld_factor_at_300_K": 1.0}}, "agreement_between_methods": {"the_level_lies": {"in the gap's upper half": "HSE06, DD-r²SCAN, HISS and r²SCAN"}, "the_lower_barrier_on_the_curves_is": {"the electron's": "HSE06, DD-r²SCAN, HISS and r²SCAN"}, "the_electron's_capture_is": {"inverted": "HSE06, DD-r²SCAN, HISS and r²SCAN"}, "the_hole's_capture_is": {"inverted": "HSE06, DD-r²SCAN, HISS and r²SCAN"}, "range_of_λ_among_the_hybrids_as_percent_of_its_mean": 9}, "atoms_in_HSE06": {"orbital_that_takes_the_carrier": "By Löwdin's projections at x = 0.5 and one k-point, which can make like atoms differ, it has 68% on W1 (mostly d) and 7% on O1 (mostly p), and 1% on the half of the atoms that is furthest from the defect.", "bonds_and_near_distances_that_change_most_Å_from_+1_to_0": ["O3–Sn1 2.549 → 2.361", "O1–W1 1.924 → 2.057", "Hf2–O1 2.167 → 2.047", "O3–W1 2.008 → 2.102", "O7–W1 2.052 → 2.132", "O7–Hf1 2.304 → 2.229"], "columns": "atom | place at x = 0, in Å from the defect's middle | move to x = 1, in Å | moments at x = 0 and 1, in μB | Bader charges likewise", "nearest_atoms": ["Sn1 | 0.92 0.19 1.56 | -0.02 0.03 -0.04 | 0.00 0.01 | 2.62 2.61", "W1 | -0.92 -0.19 -1.56 | 0.04 0.01 -0.02 | 0.76 1.52 | 2.89 2.51", "O1 | -2.00 -1.61 -0.86 | -0.06 -0.07 0.02 | 0.03 0.07 | -1.27 -1.32", "O2 | -2.53 0.91 -1.83 | -0.05 -0.02 0.02 | 0.03 0.05 | -1.29 -1.32", "O3 | -0.42 1.29 -0.30 | 0.10 0.01 0.11 | 0.03 0.04 | -1.32 -1.35", "O4 | 2.62 -0.86 1.79 | -0.01 0.01 -0.02 | 0.00 0.00 | -1.34 -1.35", "O5 | 1.96 1.72 0.74 | 0.05 0.01 0.01 | 0.00 0.00 | -1.35 -1.35", "O6 | -1.61 -0.80 -3.37 | -0.03 -0.05 0.00 | 0.01 0.03 | -1.30 -1.32", "O7 | 0.58 -1.26 -2.47 | 0.09 -0.03 -0.06 | 0.02 0.04 | -1.35 -1.37", "O8 | 1.65 0.90 3.40 | -0.01 0.00 -0.02 | 0.00 0.00 | -1.35 -1.35", "O9 | 0.20 -1.11 0.07 | 0.02 -0.04 -0.03 | 0.01 0.02 | -1.32 -1.34", "O10 | -0.65 1.33 2.40 | -0.02 0.01 0.04 | 0.00 0.00 | -1.39 -1.39", "O11 | -0.18 -1.31 2.68 | -0.01 0.01 -0.02 | 0.00 0.00 | -1.39 -1.39", "O12 | 0.15 1.31 -2.78 | 0.01 0.03 0.02 | 0.02 0.04 | -1.37 -1.38", "Hf1 | 1.75 0.25 -3.75 | -0.01 -0.01 0.01 | 0.01 0.01 | 2.77 2.77", "Hf2 | -3.81 -2.78 -1.13 | 0.03 0.01 0.01 | 0.01 0.01 | 2.78 2.77"]}, "curves_in_HSE06": {"columns": "x | Q in u½Å | the cell's energy in eV above its own minimum, of Sn_Hf–W_Hf(+1) | of Sn_Hf–W_Hf(0). Brackets mark a point that the curve leaves out, as one charge's electrons are changing their state there or before it, and a dash one that wasn't obtained.", "points": ["-1.76 | -3.45 | 2.619 | –", "-1.32 | -2.59 | 1.417 | (3.430)", "-0.89 | -1.74 | 0.615 | (2.489)", "-0.45 | -0.88 | 0.149 | 1.475", "0.00 | 0.00 | 0.000 | 0.701", "0.25 | 0.49 | 0.044 | 0.393", "0.50 | 0.98 | 0.174 | 0.174", "0.75 | 1.47 | 0.385 | 0.044", "1.00 | 1.96 | 0.671 | 0.000", "1.45 | 2.84 | 1.367 | 0.140", "1.93 | 3.78 | (2.365) | 0.604", "2.41 | 4.72 | – | 1.410", "2.89 | 5.67 | – | 2.618"]}, "host_crystal": {"primitive_cell_Å": ["5.1136 0.0000 -0.0068", "0.0000 5.1816 0.0000", "-0.8647 0.0000 5.2237"], "supercell_matrix": [[-1, 2, -1], [1, 2, 1], [2, -1, -1]], "nearest_image_Å": 12.4, "means_over_directions_in_r²SCAN": {"optical_permittivity": 4.55, "static_permittivity": 17.6, "mean_longitudinal_optical_phonon_meV": 83}, "masses_of_one_band_and_valley_in_HSE06": {"electron": {"density_of_states": 1.6, "harmonic_mean": 1.3}, "hole": {"density_of_states": 3.1, "harmonic_mean": 2.7}}}, "run_times": ["HSE06 relaxation and search for lower electronic states in our DFT code, 3 runs (144 atoms): 38 to 43 s each on one H100.", "HSE06 in our DFT code: both charges' relaxations, the points of both curves, and the searches for lower electronic states (144 atoms): 377 s on one H100.", "HSE06 relaxation of the perfect supercell, and band edges in the primitive cell, in our DFT code (144 atoms): 19 s on one H200.", "HSE06 electron–phonon couplings with the band edges in our DFT code (144 atoms): 221 s on one H100.", "DD-r²SCAN in our DFT code: both charges' relaxations, the points of both curves, and the searches for lower electronic states (144 atoms): 520 s on one H100.", "DD-r²SCAN relaxation of the perfect supercell, and band edges in the primitive cell, in our DFT code (144 atoms): 17 s on one H200.", "HISS in our DFT code: both charges' relaxations, the points of both curves, and the searches for lower electronic states (144 atoms): 462 s on one H100.", "HISS relaxation of the perfect supercell, and band edges in the primitive cell, in our DFT code (144 atoms): 49 s on one H200.", "r²SCAN in our DFT code: both charges' relaxations, the points of both curves, and the searches for lower electronic states (144 atoms): 1,643 s on 32 vCPUs (AMD EPYC 9755).", "r²SCAN relaxation of the perfect supercell, and band edges in the primitive cell, in our DFT code (144 atoms): 20 s on 32 vCPUs (AMD EPYC)."]}